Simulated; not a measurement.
{"formula": "C5H5AgN2O2", "space_group": "P2_1/c", "property": "band gap", "method": {"name": "HSE06, without phonons or spin–orbit coupling, but for the values that name the coupling", "program": "dft", "known_error": "In our tests on crystals other than halides to which it gave 4 to 6 eV, HSE06 missed 14 measured band gaps by 0.4 eV on average, nearly always too narrow, and 28 edges of absorption by as much, either way."}, "notes": ["HSE06's band edges were sought on its k-mesh, at points where the ground state's bands lie at or near their edges, and where its own levels pointed to a narrower gap. So a place that symmetry doesn't fix is usually taken from those bands, and is only rough.", "Coordinates of k are in the reciprocal axes of the conventional cell."], "structure": {"cell": {"a": 8.818, "b": 12.943, "c": 5.13, "beta": 105.57}, "sites": [["Ag", "4e", 0.2286, 0.1875, 0.312], ["C", "4e", 0.0097, 0.1281, 0.8155], ["C", "4e", 0.1296, 0.5947, 0.9143], ["C", "4e", 0.339, 0.5707, 0.6673], ["C", "4e", 0.4048, 0.6582, 0.0484], ["C", "4e", 0.4948, 0.5969, 0.7277], ["O", "4e", 0.012, 0.6601, 0.4652], ["O", "4e", 0.1415, 0.1193, 0.7667], ["N", "4e", 0.2839, 0.6105, 0.8722], ["N", "4e", 0.4654, 0.1515, 0.5337], ["H", "4e", 0.1158, 0.5124, 0.9535], ["H", "4e", 0.1237, 0.6366, 0.0959], ["H", "4e", 0.2631, 0.5279, 0.503], ["H", "4e", 0.394, 0.694, 0.232], ["H", "4e", 0.4194, 0.0831, 0.8834]], "relaxed_in": "r²SCAN+rVV10", "starting_structure": "a measured one from the Crystallography Open Database"}, "values": {"band_gap_eV": 5.07, "gap_type": "indirect", "valence_top_at": "near k = (0.01, 0.17, −0.35)", "conduction_bottom_at": "zone-boundary point k = (0.5, 0, 0)", "least_direct_gap_eV": 5.26, "least_direct_gap_at": "near k = (0.27, 0, 0.17)", "band_gap_with_spin_orbit_eV": 5.04}, "ground_state": {"method": "r²SCAN+rVV10", "program": "dft", "energy_above_hull_meV_per_atom": 234, "band_gap_eV": 3.82, "magnetic_order": "none"}, "notes_on_the_results": {"notes": ["The gap with spin–orbit coupling is HSE06's, less the 0.03 eV that the coupling takes from the gap in r²SCAN on this structure.", "The remaining notes are on the crystal's structure and ground state.", "Its volume ends 6% smaller than in the measured structure from which it began. The calculation leaves out thermal and zero-point expansion."]}, "run_times": {"this_property": ["HSE06 single point with band energies (60 atoms, 12 k-points, bands at 8 k-points): 49 s on 16 vCPUs (AMD EPYC).", "r²SCAN single point, 2 runs (60 atoms): 13 s (16 k-points) and 21 s (80 k-points) on 16 vCPUs (AMD EPYC).", "r²SCAN single point with band energies, 3 runs (60 atoms, 16 k-points): from 13 s (bands at 10 k-points) to 23 s (bands at 56 k-points) on 16 vCPUs (AMD EPYC), summing to 55 s.", "r²SCAN+SOC single point with band energies (60 atoms, 16 k-points, with a search for the band edges over many further k-points): 30 s on 16 vCPUs (AMD EPYC).", "Together these used 45 vCPU-minutes.", "Of these, the runs added for a study of the band edges with spin–orbit coupling (methods run: r²SCAN, r²SCAN+SOC) used 32 vCPU-minutes.", "A calculation may also rest on runs that weren't added for it."]}}